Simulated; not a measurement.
{"material": "amorphous La₀.₉Ti₀.₁O₁.₅₅ on 4H-SiC", "family": "amorphous insulators on GaN and silicon carbide", "design": {"channel": "4H-SiC", "host": "La", "guest": "Ti", "share": 0.1, "nitrogen": 0}, "what": "one periodic stack of partly crystallised La₀.₉Ti₀.₁O₁.₅₅ and 4H-SiC(0001), with two interfaces", "formula": "La30Ti3C120H24O63Si120", "method": "Quenched from the melt with the learned potential PET-MAD, and partly relaxed in r²SCAN with the channel's inner planes held. The barriers use this stack's line-up, HSE06 edges for the channel, and dielectric-dependent PBE0 edges for the vibrating glass. The channel is two mirrored halves, whose backs are capped with hydrogen and face each other across a gap.", "check_against_measurements": {"summary": "Barriers for holes were compared with 18 photoemission values from three groups, mostly of simple oxides on GaN. A change of insulator within one group's values was 0.63 eV off, against 1.03 eV for predicting no change, but among the metal oxides alone it was hardly better than predicting no change. Barriers for electrons failed the same check (1.6 eV off, no better than no change), and oxynitrides, the interface's own dipole and the other properties are unchecked.", "properties": {"barrier for holes": {"bar": "missed, with an error in a change of 0.63 eV, where 0.5 was allowed and predicting no change gives 1.03", "least_change_taken_as_resolved": "0.65 eV"}}, "failed": {"barrier for electrons": "an error in a change of 1.63 eV, against a bar of 0.50 and 1.60 for predicting no change"}}, "known_limit": "Against 12 measured cases on GaN and SiC, ten of this method's conduction edges were within about 0.8 eV, as often high as low. MgO's was about 3 eV too low, and that of an oxide of Al and Ti 1.5 eV too high. So a change in the barrier for electrons between insulators was no better than predicting none.", "caveats": ["By our own rule, a cell is partly crystallised if its cations' strongest Bragg peak is over half a perfect crystal's. Glassy ones have 0.15 to 0.4 of it, and some lie between.", "The hybrid's gaps of these glasses can miss those of real films by about 2 eV either way. Silica's is 9.9 eV against a measured 8.9 (Afanas'ev and Stesmans, 2000), and MgO's barriers on GaN are 2.3 eV for holes and 0.1 for electrons, against a measured 1.2 and 2.8 (Supardan and colleagues, 2019)."], "quench_ps": 13.8, "partly_crystallised": true, "strongest_bragg_peak_of_the_cations": 0.536, "barriers_ev": {"electrons": -0.721, "holes": 2.695}, "r2scan_gap_at_one_k_point_ev": 1.533, "largest_force_left_ev_angstrom": 0.139, "structure_from_learned_potential": {"lattice_angstrom": [[9.228, 5.328, 0.0], [-9.228, 5.328, 0.0], [0.0, 0.0, 46.115]], "sites_fractional": [["Si", 0.0005, 0.4969, 0.5941], ["Si", 0.1715, 0.8372, 0.5952], ["Si", 0.0053, 0.0017, 0.5945], ["Si", 0.1623, 0.3285, 0.5941], ["Si", 0.3323, 0.6655, 0.595], ["Si", 0.3379, 0.1721, 0.5928], ["Si", 0.49, 0.4966, 0.5941], ["Si", 0.6662, 0.832, 0.5969], ["Si", 0.5023, 0.0051, 0.5953], ["Si", 0.6665, 0.3437, 0.5932], ["Si", 0.8389, 0.6709, 0.5938], ["Si", 0.8317, 0.1684, 0.5956], ["C", 0.1671, 0.6679, 0.5814], ["C", 0.3358, 0.002, 0.5807], ["C", 0.1679, 0.1666, 0.5799], ["C", 0.3277, 0.4988, 0.5802], ["C", 0.5014, 0.8351, 0.5822], ["C", 0.5001, 0.3381, 0.5791], ["C", 0.6653, 0.6655, 0.5822], ["C", 0.8334, 0.9999, 0.5825], ["C", 0.6673, 0.1722, 0.5814], ["C", 0.8372, 0.504, 0.5802], ["C", 0.0044, 0.836, 0.5806], ["C", 0.9975, 0.3306, 0.5804], ["Si", 0.1667, 0.667, 0.5401], ["Si", 0.3336, 0.9999, 0.5398], ["Si", 0.1666, 0.1665, 0.5395], ["Si", 0.3321, 0.4997, 0.5396], ["Si", 0.5005, 0.8337, 0.5405], ["Si", 0.5, 0.3343, 0.539], ["Si", 0.6662, 0.6666, 0.5404], ["Si", 0.833, 0.9998, 0.5406], ["Si", 0.6668, 0.1675, 0.5401], ["Si", 0.8341, 0.5007, 0.5395], ["Si", 0.0011, 0.8339, 0.5397], ["Si", 0.9993, 0.3325, 0.5397], ["C", 0.1667, 0.5, 0.5261], ["C", 0.3333, 0.8333, 0.5261], ["C", 0.1667, 1.0, 0.5261], ["C", 0.3333, 0.3333, 0.5261], ["C", 0.5, 0.6667, 0.5261], ["C", 0.5, 0.1667, 0.5261], ["C", 0.6667, 0.5, 0.5261], ["C", 0.8333, 0.8333, 0.5261], ["C", 0.6667, 1.0, 0.5261], ["C", 0.8333, 0.3333, 0.5261], ["C", 0.0, 0.6667, 0.5261], ["C", 0.0, 0.1667, 0.5261], ["Si", 0.1667, 0.5, 0.4851], ["Si", 0.3333, 0.8333, 0.4851], ["Si", 0.1667, 1.0, 0.4851], ["Si", 0.3333, 0.3333, 0.4851], ["Si", 0.5, 0.6667, 0.4851], ["Si", 0.5, 0.1667, 0.4851], ["Si", 0.6667, 0.5, 0.4851], ["Si", 0.8333, 0.8333, 0.4851], ["Si", 0.6667, 1.0, 0.4851], ["Si", 0.8333, 0.3333, 0.4851], ["Si", 0.0, 0.6667, 0.4851], ["Si", 0.0, 0.1667, 0.4851], ["C", 0.1667, 0.6667, 0.4714], ["C", 0.3333, 0.0, 0.4714], ["C", 0.1667, 0.1667, 0.4714], ["C", 0.3333, 0.5, 0.4714], ["C", 0.5, 0.8333, 0.4714], ["C", 0.5, 0.3333, 0.4714], ["C", 0.6667, 0.6667, 0.4714], ["C", 0.8333, 0.0, 0.4714], ["C", 0.6667, 0.1667, 0.4714], ["C", 0.8333, 0.5, 0.4714], ["C", 0.0, 0.8333, 0.4714], ["C", 0.0, 0.3333, 0.4714], ["Si", 0.1667, 0.6667, 0.4305], ["Si", 0.3333, 0.0, 0.4305], ["Si", 0.1667, 0.1667, 0.4305], ["Si", 0.3333, 0.5, 0.4305], ["Si", 0.5, 0.8333, 0.4305], ["Si", 0.5, 0.3333, 0.4305], ["Si", 0.6667, 0.6667, 0.4305], ["Si", 0.8333, 0.0, 0.4305], ["Si", 0.6667, 0.1667, 0.4305], ["Si", 0.8333, 0.5, 0.4305], ["Si", 0.0, 0.8333, 0.4305], ["Si", 0.0, 0.3333, 0.4305], ["C", 1.0, 0.5, 0.4169], ["C", 0.1667, 0.8333, 0.4169], ["C", 0.0, 0.0, 0.4169], ["C", 0.1667, 0.3333, 0.4169], ["C", 0.3333, 0.6667, 0.4169], ["C", 0.3333, 0.1667, 0.4169], ["C", 0.5, 0.5, 0.4169], ["C", 0.6667, 0.8333, 0.4169], ["C", 0.5, 1.0, 0.4169], ["C", 0.6667, 0.3333, 0.4169], ["C", 0.8333, 0.6667, 0.4169], ["C", 0.8333, 0.1667, 0.4169], ["Si", 1.0, 0.5, 0.3759], ["Si", 0.1667, 0.8333, 0.3759], ["Si", 0.0, 0.0, 0.3759], ["Si", 0.1667, 0.3333, 0.3759], ["Si", 0.3333, 0.6667, 0.3759], ["Si", 0.3333, 0.1667, 0.3759], ["Si", 0.5, 0.5, 0.3759], ["Si", 0.6667, 0.8333, 0.3759], ["Si", 0.5, 1.0, 0.3759], ["Si", 0.6667, 0.3333, 0.3759], ["Si", 0.8333, 0.6667, 0.3759], ["Si", 0.8333, 0.1667, 0.3759], ["C", 0.1667, 0.6667, 0.3622], ["C", 0.3333, 0.0, 0.3622], ["C", 0.1667, 0.1667, 0.3622], ["C", 0.3333, 0.5, 0.3622], ["C", 0.5, 0.8333, 0.3622], ["C", 0.5, 0.3333, 0.3622], ["C", 0.6667, 0.6667, 0.3622], ["C", 0.8333, 0.0, 0.3622], ["C", 0.6667, 0.1667, 0.3622], ["C", 0.8333, 0.5, 0.3622], ["C", 0.0, 0.8333, 0.3622], ["C", 0.0, 0.3333, 0.3622], ["H", 0.1667, 0.6667, 0.339], ["H", 0.3333, 0.0, 0.339], ["H", 0.1667, 0.1667, 0.339], ["H", 0.3333, 0.5, 0.339], ["H", 0.5, 0.8333, 0.339], ["H", 0.5, 0.3333, 0.339], ["H", 0.6667, 0.6667, 0.339], ["H", 0.8333, 0.0, 0.339], ["H", 0.6667, 0.1667, 0.339], ["H", 0.8333, 0.5, 0.339], ["H", 0.0, 0.8333, 0.339], ["H", 0.0, 0.3333, 0.339], ["Si", 0.9952, 0.502, 0.9985], ["Si", 0.1686, 0.8312, 0.9993], ["Si", 0.9998, 0.0011, 0.0003], ["Si", 0.1697, 0.3332, 0.0001], ["Si", 0.3271, 0.6581, 0.0002], ["Si", 0.3334, 0.1665, 0.9988], ["Si", 0.5067, 0.5037, 0.9998], ["Si", 0.6576, 0.8309, 0.9997], ["Si", 0.4978, 0.9986, 0.0001], ["Si", 0.666, 0.3336, 0.0002], ["Si", 0.8363, 0.6775, 0.0006], ["Si", 0.8311, 0.1653, 0.9978], ["C", 0.1633, 0.6637, 0.0134], ["C", 0.3327, 0.0005, 0.0131], ["C", 0.1676, 0.1666, 0.0135], ["C", 0.3361, 0.4979, 0.0138], ["C", 0.493, 0.8301, 0.0138], ["C", 0.4992, 0.3327, 0.0132], ["C", 0.6672, 0.6704, 0.0141], ["C", 0.8299, 0.999, 0.0126], ["C", 0.6668, 0.1663, 0.013], ["C", 0.8312, 0.5036, 0.0131], ["C", 0.0052, 0.8374, 0.0139], ["C", 0.999, 0.3338, 0.0118], ["Si", 0.1658, 0.6661, 0.0544], ["Si", 0.333, 0.0001, 0.0543], ["Si", 0.1672, 0.1667, 0.0545], ["Si", 0.334, 0.4997, 0.0546], ["Si", 0.4986, 0.8326, 0.0546], ["Si", 0.4995, 0.333, 0.0544], ["Si", 0.6666, 0.6674, 0.0547], ["Si", 0.8325, 0.0, 0.0541], ["Si", 0.667, 0.1665, 0.0543], ["Si", 0.8332, 0.5008, 0.0543], ["Si", 0.0012, 0.8341, 0.0547], ["Si", 0.9996, 0.3334, 0.0538], ["C", 0.1667, 0.5, 0.0681], ["C", 0.3333, 0.8333, 0.0681], ["C", 0.1667, 1.0, 0.0681], ["C", 0.3333, 0.3333, 0.0681], ["C", 0.5, 0.6667, 0.0681], ["C", 0.5, 0.1667, 0.0681], ["C", 0.6667, 0.5, 0.0681], ["C", 0.8333, 0.8333, 0.0681], ["C", 0.6667, 1.0, 0.0681], ["C", 0.8333, 0.3333, 0.0681], ["C", 0.0, 0.6667, 0.0681], ["C", 0.0, 0.1667, 0.0681], ["Si", 0.1667, 0.5, 0.1092], ["Si", 0.3333, 0.8333, 0.1092], ["Si", 0.1667, 1.0, 0.1092], ["Si", 0.3333, 0.3333, 0.1092], ["Si", 0.5, 0.6667, 0.1092], ["Si", 0.5, 0.1667, 0.1092], ["Si", 0.6667, 0.5, 0.1092], ["Si", 0.8333, 0.8333, 0.1092], ["Si", 0.6667, 1.0, 0.1092], ["Si", 0.8333, 0.3333, 0.1092], ["Si", 0.0, 0.6667, 0.1092], ["Si", 0.0, 0.1667, 0.1092], ["C", 0.1667, 0.6667, 0.1229], ["C", 0.3333, 0.0, 0.1229], ["C", 0.1667, 0.1667, 0.1229], ["C", 0.3333, 0.5, 0.1229], ["C", 0.5, 0.8333, 0.1229], ["C", 0.5, 0.3333, 0.1229], ["C", 0.6667, 0.6667, 0.1229], ["C", 0.8333, 0.0, 0.1229], ["C", 0.6667, 0.1667, 0.1229], ["C", 0.8333, 0.5, 0.1229], ["C", 0.0, 0.8333, 0.1229], ["C", 0.0, 0.3333, 0.1229], ["Si", 0.1667, 0.6667, 0.1638], ["Si", 0.3333, 0.0, 0.1638], ["Si", 0.1667, 0.1667, 0.1638], ["Si", 0.3333, 0.5, 0.1638], ["Si", 0.5, 0.8333, 0.1638], ["Si", 0.5, 0.3333, 0.1638], ["Si", 0.6667, 0.6667, 0.1638], ["Si", 0.8333, 0.0, 0.1638], ["Si", 0.6667, 0.1667, 0.1638], ["Si", 0.8333, 0.5, 0.1638], ["Si", 0.0, 0.8333, 0.1638], ["Si", 0.0, 0.3333, 0.1638], ["C", 1.0, 0.5, 0.1773], ["C", 0.1667, 0.8333, 0.1773], ["C", 0.0, 0.0, 0.1773], ["C", 0.1667, 0.3333, 0.1773], ["C", 0.3333, 0.6667, 0.1773], ["C", 0.3333, 0.1667, 0.1773], ["C", 0.5, 0.5, 0.1773], ["C", 0.6667, 0.8333, 0.1773], ["C", 0.5, 1.0, 0.1773], ["C", 0.6667, 0.3333, 0.1773], ["C", 0.8333, 0.6667, 0.1773], ["C", 0.8333, 0.1667, 0.1773], ["Si", 1.0, 0.5, 0.2184], ["Si", 0.1667, 0.8333, 0.2184], ["Si", 0.0, 0.0, 0.2184], ["Si", 0.1667, 0.3333, 0.2184], ["Si", 0.3333, 0.6667, 0.2184], ["Si", 0.3333, 0.1667, 0.2184], ["Si", 0.5, 0.5, 0.2184], ["Si", 0.6667, 0.8333, 0.2184], ["Si", 0.5, 1.0, 0.2184], ["Si", 0.6667, 0.3333, 0.2184], ["Si", 0.8333, 0.6667, 0.2184], ["Si", 0.8333, 0.1667, 0.2184], ["C", 0.1667, 0.6667, 0.2321], ["C", 0.3333, 0.0, 0.2321], ["C", 0.1667, 0.1667, 0.2321], ["C", 0.3333, 0.5, 0.2321], ["C", 0.5, 0.8333, 0.2321], ["C", 0.5, 0.3333, 0.2321], ["C", 0.6667, 0.6667, 0.2321], ["C", 0.8333, 0.0, 0.2321], ["C", 0.6667, 0.1667, 0.2321], ["C", 0.8333, 0.5, 0.2321], ["C", 0.0, 0.8333, 0.2321], ["C", 0.0, 0.3333, 0.2321], ["H", 0.1667, 0.6667, 0.2553], ["H", 0.3333, 0.0, 0.2553], ["H", 0.1667, 0.1667, 0.2553], ["H", 0.3333, 0.5, 0.2553], ["H", 0.5, 0.8333, 0.2553], ["H", 0.5, 0.3333, 0.2553], ["H", 0.6667, 0.6667, 0.2553], ["H", 0.8333, 0.0, 0.2553], ["H", 0.6667, 0.1667, 0.2553], ["H", 0.8333, 0.5, 0.2553], ["H", 0.0, 0.8333, 0.2553], ["H", 0.0, 0.3333, 0.2553], ["O", 0.6848, 0.303, 0.7371], ["La", 0.778, 0.5351, 0.9337], ["O", 0.5631, 0.5054, 0.7397], ["O", 0.4428, 0.1087, 0.689], ["O", 0.1803, 0.8445, 0.6313], ["O", 0.5179, 0.3323, 0.8016], ["O", 0.9356, 0.1024, 0.7533], ["Ti", 0.8879, 0.4013, 0.8612], ["La", 0.3697, 0.3662, 0.9323], ["O", 0.668, 0.0094, 0.69], ["O", 0.5271, 0.5107, 0.9643], ["La", 0.5924, 0.1618, 0.9275], ["O", 0.2631, 0.2707, 0.6964], ["O", 0.5556, 0.3492, 0.9065], ["O", 0.8566, 0.3775, 0.8999], ["La", 0.8093, 0.5521, 0.7336], ["La", 0.8029, 0.9292, 0.9311], ["O", 0.9769, 0.2347, 0.702], ["La", 0.4829, 0.5224, 0.7908], ["O", 0.2297, 0.2392, 0.7546], ["O", 0.0024, 0.005, 0.9649], ["O", 0.822, 0.1652, 0.6314], ["O", 0.0346, 0.0071, 0.7005], ["O", 0.1781, 0.8284, 0.9635], ["La", 0.4365, 0.2351, 0.7286], ["La", 0.4947, 0.3501, 0.8573], ["O", 0.3549, 0.9888, 0.9073], ["La", 0.7536, 0.1216, 0.732], ["O", 0.3528, 0.1863, 0.6275], ["La", 0.0924, 0.1461, 0.862], ["La", 0.2271, 0.0578, 0.6627], ["O", 0.443, 0.841, 0.8392], ["O", 0.4945, 0.9976, 0.9645], ["O", 0.3305, 0.6603, 0.6305], ["O", 0.636, 0.9794, 0.9042], ["O", 0.0177, 0.0019, 0.63], ["Ti", 0.588, 0.6777, 0.7232], ["O", 0.8288, 0.1643, 0.9614], ["La", 0.8608, 0.0127, 0.6624], ["O", 0.0519, 0.906, 0.8804], ["O", 0.5677, 0.5955, 0.8374], ["La", 0.3906, 0.7969, 0.9313], ["O", 0.0212, 0.1475, 0.9088], ["La", 0.8336, 0.9176, 0.7892], ["La", 0.3109, 0.5653, 0.8522], ["O", 0.9208, 0.4128, 0.777], ["O", 0.683, 0.0357, 0.7962], ["O", 0.4836, 0.645, 0.6901], ["Ti", 0.0908, 0.1706, 0.7202], ["O", 0.4463, 0.0737, 0.7672], ["O", 0.5081, 0.0153, 0.6309], ["O", 0.8527, 0.68, 0.6294], ["O", 0.6642, 0.3328, 0.9646], ["La", 0.6537, 0.5864, 0.6582], ["O", 0.3327, 0.1665, 0.9624], ["O", 0.1794, 0.3318, 0.9645], ["O", 0.71, 0.2696, 0.8457], ["O", 0.8649, 0.7012, 0.7796], ["O", 0.8451, 0.7069, 0.9657], ["O", 0.7398, 0.7029, 0.905], ["O", 0.9309, 0.5841, 0.8485], ["La", 0.6691, 0.2271, 0.6617], ["O", 0.3099, 0.6329, 0.9652], ["O", 0.8226, 0.9407, 0.8448], ["O", 0.2079, 0.6558, 0.6851], ["O", 0.2552, 0.5942, 0.7967], ["La", 0.6641, 0.0149, 0.8545], ["O", 0.286, 0.3621, 0.8177], ["La", 0.0881, 0.3184, 0.7891], ["La", 0.0172, 0.6437, 0.6612], ["O", 0.0245, 0.3607, 0.8469], ["O", 0.6646, 0.3708, 0.6282], ["La", 0.4347, 0.835, 0.6667], ["La", 0.272, 0.1114, 0.7973], ["La", 0.4228, 0.853, 0.7883], ["O", 0.9792, 0.5003, 0.9629], ["O", 0.4653, 0.4889, 0.6293], ["La", 0.8153, 0.7342, 0.8607], ["O", 0.2481, 0.6741, 0.8882], ["O", 0.1492, 0.3124, 0.629], ["O", 0.6347, 0.8268, 0.9646], ["O", 0.9996, 0.4853, 0.6295], ["La", 0.0263, 0.6363, 0.8004], ["La", 0.0181, 0.3462, 0.9336], ["La", 0.2445, 0.8756, 0.8634], ["O", 0.6677, 0.8257, 0.6333], ["La", 0.2409, 0.4571, 0.666], ["O", 0.5827, 0.7812, 0.7554], ["La", 0.6759, 0.254, 0.7915], ["La", 0.1502, 0.9734, 0.9327], ["O", 0.3049, 0.1209, 0.848], ["O", 0.7613, 0.7295, 0.7084], ["O", 0.3131, 0.3804, 0.8809], ["O", 0.0463, 0.09, 0.808], ["O", 0.7873, 0.4882, 0.6856], ["O", 0.2162, 0.8655, 0.8079]]}, "structure_after_r2scan": {"lattice_angstrom": [[9.228, 5.328, 0.0], [-9.228, 5.328, 0.0], [0.0, 0.0, 46.115]], "sites_fractional": [["Si", 0.0035, 0.4973, 0.5939], ["Si", 0.1693, 0.8353, 0.5953], ["Si", 0.0028, 0.0002, 0.5939], ["Si", 0.1626, 0.3258, 0.5944], ["Si", 0.3326, 0.6653, 0.5954], ["Si", 0.3432, 0.1704, 0.5931], ["Si", 0.4903, 0.4953, 0.5941], ["Si", 0.6659, 0.8312, 0.5965], ["Si", 0.4997, 0.9989, 0.5939], ["Si", 0.6696, 0.3479, 0.5926], ["Si", 0.8382, 0.6705, 0.5938], ["Si", 0.8301, 0.1706, 0.5947], ["C", 0.1682, 0.6681, 0.5814], ["C", 0.3345, 0.9991, 0.5805], ["C", 0.1705, 0.1651, 0.5806], ["C", 0.3274, 0.4977, 0.5808], ["C", 0.5013, 0.8321, 0.5816], ["C", 0.5009, 0.3379, 0.579], ["C", 0.6651, 0.6648, 0.5822], ["C", 0.8324, 0.0009, 0.5823], ["C", 0.6647, 0.1716, 0.5813], ["C", 0.8406, 0.5055, 0.58], ["C", 0.003, 0.8352, 0.5805], ["C", 0.9988, 0.3302, 0.5804], ["Si", 0.167, 0.6671, 0.5401], ["Si", 0.333, 0.9993, 0.5397], ["Si", 0.1675, 0.1663, 0.5397], ["Si", 0.3318, 0.4995, 0.5399], ["Si", 0.5003, 0.8327, 0.5402], ["Si", 0.4998, 0.3342, 0.539], ["Si", 0.6661, 0.6662, 0.5403], ["Si", 0.8328, 0.0, 0.5404], ["Si", 0.6662, 0.1677, 0.5399], ["Si", 0.8351, 0.5012, 0.5394], ["Si", 0.001, 0.8336, 0.5397], ["Si", 0.9997, 0.3326, 0.5397], ["C", 0.1667, 0.5, 0.5261], ["C", 0.3333, 0.8333, 0.5261], ["C", 0.1667, 1.0, 0.5261], ["C", 0.3333, 0.3333, 0.5261], ["C", 0.5, 0.6667, 0.5261], ["C", 0.5, 0.1667, 0.5261], ["C", 0.6667, 0.5, 0.5261], ["C", 0.8333, 0.8333, 0.5261], ["C", 0.6667, 1.0, 0.5261], ["C", 0.8333, 0.3333, 0.5261], ["C", 0.0, 0.6667, 0.5261], ["C", 0.0, 0.1667, 0.5261], ["Si", 0.1667, 0.5, 0.4851], ["Si", 0.3333, 0.8333, 0.4851], ["Si", 0.1667, 1.0, 0.4851], ["Si", 0.3333, 0.3333, 0.4851], ["Si", 0.5, 0.6667, 0.4851], ["Si", 0.5, 0.1667, 0.4851], ["Si", 0.6667, 0.5, 0.4851], ["Si", 0.8333, 0.8333, 0.4851], ["Si", 0.6667, 1.0, 0.4851], ["Si", 0.8333, 0.3333, 0.4851], ["Si", 0.0, 0.6667, 0.4851], ["Si", 0.0, 0.1667, 0.4851], ["C", 0.1667, 0.6667, 0.4714], ["C", 0.3333, 0.0, 0.4714], ["C", 0.1667, 0.1667, 0.4714], ["C", 0.3333, 0.5, 0.4714], ["C", 0.5, 0.8333, 0.4714], ["C", 0.5, 0.3333, 0.4714], ["C", 0.6667, 0.6667, 0.4714], ["C", 0.8333, 0.0, 0.4714], ["C", 0.6667, 0.1667, 0.4714], ["C", 0.8333, 0.5, 0.4714], ["C", 0.0, 0.8333, 0.4714], ["C", 0.0, 0.3333, 0.4714], ["Si", 0.1667, 0.6667, 0.4305], ["Si", 0.3333, 0.0, 0.4305], ["Si", 0.1667, 0.1667, 0.4305], ["Si", 0.3333, 0.5, 0.4305], ["Si", 0.5, 0.8333, 0.4305], ["Si", 0.5, 0.3333, 0.4305], ["Si", 0.6667, 0.6667, 0.4305], ["Si", 0.8333, 0.0, 0.4305], ["Si", 0.6667, 0.1667, 0.4305], ["Si", 0.8333, 0.5, 0.4305], ["Si", 0.0, 0.8333, 0.4305], ["Si", 0.0, 0.3333, 0.4305], ["C", 1.0, 0.5, 0.4169], ["C", 0.1667, 0.8333, 0.4169], ["C", 0.0, 0.0, 0.4169], ["C", 0.1667, 0.3333, 0.4169], ["C", 0.3333, 0.6667, 0.4169], ["C", 0.3333, 0.1667, 0.4169], ["C", 0.5, 0.5, 0.4169], ["C", 0.6667, 0.8333, 0.4169], ["C", 0.5, 1.0, 0.4169], ["C", 0.6667, 0.3333, 0.4169], ["C", 0.8333, 0.6667, 0.4169], ["C", 0.8333, 0.1667, 0.4169], ["Si", 1.0, 0.5, 0.3759], ["Si", 0.1667, 0.8333, 0.3759], ["Si", 0.0, 0.0, 0.3759], ["Si", 0.1667, 0.3333, 0.3759], ["Si", 0.3333, 0.6667, 0.3759], ["Si", 0.3333, 0.1667, 0.3759], ["Si", 0.5, 0.5, 0.3759], ["Si", 0.6667, 0.8333, 0.3759], ["Si", 0.5, 1.0, 0.3759], ["Si", 0.6667, 0.3333, 0.3759], ["Si", 0.8333, 0.6667, 0.3759], ["Si", 0.8333, 0.1667, 0.3759], ["C", 0.1667, 0.6667, 0.3622], ["C", 0.3333, 0.0, 0.3622], ["C", 0.1667, 0.1667, 0.3622], ["C", 0.3333, 0.5, 0.3622], ["C", 0.5, 0.8333, 0.3622], ["C", 0.5, 0.3333, 0.3622], ["C", 0.6667, 0.6667, 0.3622], ["C", 0.8333, 0.0, 0.3622], ["C", 0.6667, 0.1667, 0.3622], ["C", 0.8333, 0.5, 0.3622], ["C", 0.0, 0.8333, 0.3622], ["C", 0.0, 0.3333, 0.3622], ["H", 0.1667, 0.6667, 0.339], ["H", 0.3333, 0.0, 0.339], ["H", 0.1667, 0.1667, 0.339], ["H", 0.3333, 0.5, 0.339], ["H", 0.5, 0.8333, 0.339], ["H", 0.5, 0.3333, 0.339], ["H", 0.6667, 0.6667, 0.339], ["H", 0.8333, 0.0, 0.339], ["H", 0.6667, 0.1667, 0.339], ["H", 0.8333, 0.5, 0.339], ["H", 0.0, 0.8333, 0.339], ["H", 0.0, 0.3333, 0.339], ["Si", 0.9949, 0.5007, 0.9985], ["Si", 0.1686, 0.8298, 0.9998], ["Si", 0.9993, 0.0006, 0.0002], ["Si", 0.169, 0.3314, 0.0002], ["Si", 0.3274, 0.656, 0.0004], ["Si", 0.3332, 0.1662, 0.9994], ["Si", 0.5084, 0.5027, 0.0009], ["Si", 0.6562, 0.829, 0.0004], ["Si", 0.4967, 0.9969, 0.0003], ["Si", 0.665, 0.3311, 0.0005], ["Si", 0.8362, 0.6772, 0.0008], ["Si", 0.8292, 0.1629, 0.9982], ["C", 0.1633, 0.6621, 0.0134], ["C", 0.3322, 0.9997, 0.0133], ["C", 0.1667, 0.1655, 0.0136], ["C", 0.3362, 0.4962, 0.0139], ["C", 0.492, 0.8288, 0.0141], ["C", 0.4993, 0.3313, 0.0137], ["C", 0.6679, 0.6701, 0.0146], ["C", 0.8293, 0.9976, 0.0126], ["C", 0.6658, 0.1644, 0.0132], ["C", 0.8308, 0.5026, 0.0129], ["C", 0.005, 0.8368, 0.0139], ["C", 0.9984, 0.3325, 0.0116], ["Si", 0.1657, 0.6657, 0.0544], ["Si", 0.3329, 0.0, 0.0544], ["Si", 0.167, 0.1663, 0.0545], ["Si", 0.334, 0.4992, 0.0547], ["Si", 0.4982, 0.8323, 0.0547], ["Si", 0.4994, 0.3326, 0.0546], ["Si", 0.6668, 0.6673, 0.055], ["Si", 0.8324, 0.9996, 0.0541], ["Si", 0.6667, 0.166, 0.0543], ["Si", 0.833, 0.5007, 0.0542], ["Si", 0.0013, 0.8341, 0.0546], ["Si", 0.9995, 0.3331, 0.0537], ["C", 0.1667, 0.5, 0.0681], ["C", 0.3333, 0.8333, 0.0681], ["C", 0.1667, 1.0, 0.0681], ["C", 0.3333, 0.3333, 0.0681], ["C", 0.5, 0.6667, 0.0681], ["C", 0.5, 0.1667, 0.0681], ["C", 0.6667, 0.5, 0.0681], ["C", 0.8333, 0.8333, 0.0681], ["C", 0.6667, 1.0, 0.0681], ["C", 0.8333, 0.3333, 0.0681], ["C", 0.0, 0.6667, 0.0681], ["C", 0.0, 0.1667, 0.0681], ["Si", 0.1667, 0.5, 0.1092], ["Si", 0.3333, 0.8333, 0.1092], ["Si", 0.1667, 1.0, 0.1092], ["Si", 0.3333, 0.3333, 0.1092], ["Si", 0.5, 0.6667, 0.1092], ["Si", 0.5, 0.1667, 0.1092], ["Si", 0.6667, 0.5, 0.1092], ["Si", 0.8333, 0.8333, 0.1092], ["Si", 0.6667, 1.0, 0.1092], ["Si", 0.8333, 0.3333, 0.1092], ["Si", 0.0, 0.6667, 0.1092], ["Si", 0.0, 0.1667, 0.1092], ["C", 0.1667, 0.6667, 0.1229], ["C", 0.3333, 0.0, 0.1229], ["C", 0.1667, 0.1667, 0.1229], ["C", 0.3333, 0.5, 0.1229], ["C", 0.5, 0.8333, 0.1229], ["C", 0.5, 0.3333, 0.1229], ["C", 0.6667, 0.6667, 0.1229], ["C", 0.8333, 0.0, 0.1229], ["C", 0.6667, 0.1667, 0.1229], ["C", 0.8333, 0.5, 0.1229], ["C", 0.0, 0.8333, 0.1229], ["C", 0.0, 0.3333, 0.1229], ["Si", 0.1667, 0.6667, 0.1638], ["Si", 0.3333, 0.0, 0.1638], ["Si", 0.1667, 0.1667, 0.1638], ["Si", 0.3333, 0.5, 0.1638], ["Si", 0.5, 0.8333, 0.1638], ["Si", 0.5, 0.3333, 0.1638], ["Si", 0.6667, 0.6667, 0.1638], ["Si", 0.8333, 0.0, 0.1638], ["Si", 0.6667, 0.1667, 0.1638], ["Si", 0.8333, 0.5, 0.1638], ["Si", 0.0, 0.8333, 0.1638], ["Si", 0.0, 0.3333, 0.1638], ["C", 1.0, 0.5, 0.1773], ["C", 0.1667, 0.8333, 0.1773], ["C", 0.0, 0.0, 0.1773], ["C", 0.1667, 0.3333, 0.1773], ["C", 0.3333, 0.6667, 0.1773], ["C", 0.3333, 0.1667, 0.1773], ["C", 0.5, 0.5, 0.1773], ["C", 0.6667, 0.8333, 0.1773], ["C", 0.5, 1.0, 0.1773], ["C", 0.6667, 0.3333, 0.1773], ["C", 0.8333, 0.6667, 0.1773], ["C", 0.8333, 0.1667, 0.1773], ["Si", 1.0, 0.5, 0.2184], ["Si", 0.1667, 0.8333, 0.2184], ["Si", 0.0, 0.0, 0.2184], ["Si", 0.1667, 0.3333, 0.2184], ["Si", 0.3333, 0.6667, 0.2184], ["Si", 0.3333, 0.1667, 0.2184], ["Si", 0.5, 0.5, 0.2184], ["Si", 0.6667, 0.8333, 0.2184], ["Si", 0.5, 1.0, 0.2184], ["Si", 0.6667, 0.3333, 0.2184], ["Si", 0.8333, 0.6667, 0.2184], ["Si", 0.8333, 0.1667, 0.2184], ["C", 0.1667, 0.6667, 0.2321], ["C", 0.3333, 0.0, 0.2321], ["C", 0.1667, 0.1667, 0.2321], ["C", 0.3333, 0.5, 0.2321], ["C", 0.5, 0.8333, 0.2321], ["C", 0.5, 0.3333, 0.2321], ["C", 0.6667, 0.6667, 0.2321], ["C", 0.8333, 0.0, 0.2321], ["C", 0.6667, 0.1667, 0.2321], ["C", 0.8333, 0.5, 0.2321], ["C", 0.0, 0.8333, 0.2321], ["C", 0.0, 0.3333, 0.2321], ["H", 0.1667, 0.6667, 0.2553], ["H", 0.3333, 0.0, 0.2553], ["H", 0.1667, 0.1667, 0.2553], ["H", 0.3333, 0.5, 0.2553], ["H", 0.5, 0.8333, 0.2553], ["H", 0.5, 0.3333, 0.2553], ["H", 0.6667, 0.6667, 0.2553], ["H", 0.8333, 0.0, 0.2553], ["H", 0.6667, 0.1667, 0.2553], ["H", 0.8333, 0.5, 0.2553], ["H", 0.0, 0.8333, 0.2553], ["H", 0.0, 0.3333, 0.2553], ["O", 0.6602, 0.3042, 0.7409], ["La", 0.7775, 0.5301, 0.9354], ["O", 0.5336, 0.4859, 0.7393], ["O", 0.4032, 0.0668, 0.6881], ["O", 0.1727, 0.8408, 0.6316], ["O", 0.522, 0.3195, 0.8064], ["O", 0.9282, 0.1224, 0.7505], ["Ti", 0.8758, 0.381, 0.862], ["La", 0.3757, 0.3787, 0.9342], ["O", 0.6794, 0.051, 0.6893], ["O", 0.5368, 0.5105, 0.9656], ["La", 0.5912, 0.155, 0.9281], ["O", 0.2661, 0.2628, 0.6952], ["O", 0.5502, 0.3418, 0.908], ["O", 0.8505, 0.3719, 0.9009], ["La", 0.7846, 0.5525, 0.7346], ["La", 0.7943, 0.9153, 0.9322], ["O", 0.0179, 0.2748, 0.6988], ["La", 0.5256, 0.5309, 0.7942], ["O", 0.2124, 0.1958, 0.7521], ["O", 0.0022, 0.0068, 0.9646], ["O", 0.8145, 0.1742, 0.6305], ["O", 0.0184, 0.0071, 0.6982], ["O", 0.1789, 0.8258, 0.9639], ["La", 0.4191, 0.2078, 0.7279], ["La", 0.4799, 0.3322, 0.8604], ["O", 0.3506, 0.9824, 0.9065], ["La", 0.8097, 0.2117, 0.7247], ["O", 0.3756, 0.1801, 0.6281], ["La", 0.07, 0.1293, 0.8625], ["La", 0.2077, 0.0567, 0.66], ["O", 0.4211, 0.8251, 0.8391], ["O", 0.4916, 0.9938, 0.9647], ["O", 0.3329, 0.663, 0.6312], ["O", 0.6161, 0.9527, 0.9051], ["O", 0.007, 0.9971, 0.6295], ["Ti", 0.5554, 0.659, 0.7256], ["O", 0.8236, 0.159, 0.9618], ["La", 0.8501, 0.0261, 0.6599], ["O", 0.0387, 0.8935, 0.8832], ["O", 0.5536, 0.5822, 0.8433], ["La", 0.3815, 0.7901, 0.9318], ["O", 0.9681, 0.1333, 0.9047], ["La", 0.8225, 0.9294, 0.7873], ["La", 0.2969, 0.5508, 0.8528], ["O", 0.9074, 0.4013, 0.7743], ["O", 0.6591, 0.008, 0.7994], ["O", 0.4643, 0.6416, 0.6912], ["Ti", 0.0946, 0.1709, 0.7183], ["O", 0.4263, 0.0593, 0.7701], ["O", 0.501, 0.9958, 0.6296], ["O", 0.8494, 0.6815, 0.6296], ["O", 0.6634, 0.3262, 0.9649], ["La", 0.6494, 0.5995, 0.6579], ["O", 0.3331, 0.1689, 0.9629], ["O", 0.178, 0.3269, 0.9645], ["O", 0.7001, 0.2416, 0.8475], ["O", 0.805, 0.6724, 0.7837], ["O", 0.8474, 0.7084, 0.9657], ["O", 0.7282, 0.6891, 0.9062], ["O", 0.9094, 0.5599, 0.8486], ["La", 0.6194, 0.207, 0.6564], ["O", 0.3115, 0.6262, 0.9653], ["O", 0.813, 0.922, 0.8426], ["O", 0.195, 0.6552, 0.686], ["O", 0.2075, 0.5895, 0.8], ["La", 0.6483, 0.9879, 0.8558], ["O", 0.2937, 0.3736, 0.8132], ["La", 0.0905, 0.3286, 0.7886], ["La", 0.0018, 0.6327, 0.6604], ["O", 0.0146, 0.3471, 0.8464], ["O", 0.6765, 0.3867, 0.6273], ["La", 0.4162, 0.8342, 0.6686], ["La", 0.2629, 0.1096, 0.7987], ["La", 0.397, 0.8349, 0.7892], ["O", 0.9783, 0.4982, 0.9628], ["O", 0.4662, 0.4849, 0.6296], ["La", 0.8038, 0.7191, 0.8622], ["O", 0.2381, 0.6603, 0.889], ["O", 0.1489, 0.3024, 0.6296], ["O", 0.6289, 0.8207, 0.9655], ["O", 0.0107, 0.4872, 0.6295], ["La", 0.9998, 0.6218, 0.8011], ["La", 0.0108, 0.3373, 0.9344], ["La", 0.2298, 0.863, 0.8644], ["O", 0.668, 0.8256, 0.633], ["La", 0.2284, 0.4556, 0.6657], ["O", 0.5376, 0.7362, 0.7605], ["La", 0.6618, 0.2291, 0.7918], ["La", 0.1533, 0.9724, 0.9343], ["O", 0.2862, 0.1085, 0.849], ["O", 0.7361, 0.7266, 0.7131], ["O", 0.2927, 0.3615, 0.8822], ["O", 0.0351, 0.099, 0.8073], ["O", 0.7724, 0.4811, 0.6876], ["O", 0.1833, 0.8541, 0.8083]]}, "definitions": "The barrier for holes is the channel's valence edge less the insulator's, and that for electrons is the insulator's conduction edge less the channel's. By our own rule, the glass's valence edge passes over one filled level for every 20 anions, which in oxides usually puts it 0.2 to 0.7 eV under the highest, and with nitrogen can put it further. Its conduction edge passes over up to as many empty levels that are spread over fewer than ten atoms.", "run_times": ["r²SCAN and HSE06 on the channel's crystal (8 atoms): 8 s on 16 vCPUs (Intel Xeon).", "melt, quench and vibrations of the glass with PET-MAD, 6 runs (92 atoms): 1,781 to 1,910 s each on 4 vCPUs (AMD EPYC).", "r²SCAN relaxation of the glass in the DFT code, 6 runs (92 atoms): 167 to 620 s each on 16 vCPUs (AMD EPYC).", "levels of the glass in the DFT code, once with HSE06 and twice with dielectric-dependent PBE0, 6 runs (92 atoms): 241 to 458 s each on 16 vCPUs (AMD EPYC, Intel Xeon).", "melt and quench of the insulator on the channel with PET-MAD, 10 runs (264 atoms): 790 to 2,253 s each on 16 vCPUs (AMD EPYC, Intel Xeon).", "r²SCAN relaxation of the stack in the DFT code, 10 runs (360 atoms): 262 to 537 s each on 16 vCPUs (Intel Xeon)."]}